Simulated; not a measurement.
{"formula": "I3Cl", "space_group": "Cmc2_1", "property": "band gap", "method": {"name": "HSE06, without phonons or spin–orbit coupling, but for the values that name the coupling", "program": "dft", "known_error": "In our tests on 150 semiconductors to which it gave 1 to 4 eV, HSE06 missed the measured gap by 0.3 eV on average, and was up to about 1 eV too narrow in ionic ones."}, "notes": ["HSE06's band edges were sought on its k-mesh, at points where the ground state's bands lie at or near their edges, and where its own levels pointed to a narrower gap. So a place that symmetry doesn't fix is usually taken from those bands, and is only rough.", "The change that spin–orbit coupling makes to the gap is from HSE06 made self-consistent with it.", "In our tests on 16 gaps under 4 eV, HSE06 with the coupling was 0.2 eV narrower than measured on average, and it can be 1 eV narrower in an ionic crystal.", "Coordinates of k are in the reciprocal axes of the conventional cell."], "caution": "The crystal's structure or ground state is in some doubt; see the notes after the results.", "structure": {"cell": {"a": 7.537, "b": 11.731, "c": 8.454}, "sites": [["I", "4a", 0, -0.0026, 0], ["I", "4a", 0, 0.1704, 0.2438], ["I", "4a", 0, 0.4945, 0.7926], ["Cl", "4a", 0, 0.3739, 0.545]], "relaxed_in": "r²SCAN+rVV10", "starting_structure": "a calculated one, made by putting other elements into a structure from the Materials Project or the Crystallography Open Database and relaxing it with the learned potential PET-OMat"}, "values": {"band_gap_eV": 2.01, "gap_type": "direct", "valence_top_at": "near k = (0, 0.44, 0)", "conduction_bottom_at": "near k = (0, 0.44, 0)", "least_direct_gap_eV": 2.01, "band_gap_with_spin_orbit_eV": 1.94, "least_direct_gap_with_spin_orbit_eV": 1.94}, "ground_state": {"method": "r²SCAN+rVV10", "program": "dft", "energy_above_hull_meV_per_atom": 81, "band_gap_eV": 1.27, "band_gap_with_spin_orbit_eV": 1.23, "magnetic_order": "none"}, "notes_on_the_results": {"notes": ["The valence bands are as high at the zone-boundary point k = (0, 1, 0), to within 0.01 eV.", "The remaining notes are on the crystal's structure and ground state.", "The crystal's relaxation moved far from the starting structure.", "The crystal lies 81 meV per atom above another structure of this formula, one built by analogy in space group Pmmn."]}, "run_times": {"this_property": ["HSE06 single point with band energies, 2 runs (8 atoms): 16 s (16 k-points, bands at 3 k-points) and 65 s (48 k-points, bands at 4 k-points) on 16 vCPUs (Intel Xeon).", "HSE06+SOC single point with band energies (8 atoms, 16 k-points, bands at 3 k-points): 3.0 min on 16 vCPUs (Intel Xeon).", "Together these used 70 vCPU-minutes."]}}